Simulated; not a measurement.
{"formula": "BaSe", "space_group": "Fm-3m", "property": "point defect", "of": {"defect": "interstitial Se"}, "method": {"name": "DD-RSH-CAM supercell at one k-point, with the atoms held where r²SCAN+rVV10 left them after a search in PBEsol, and corrected for its size", "program": "VASP 6.6.1, with our DFT code for the band gap and the permittivities, and pydefect 0.10.1 for the correction", "known_error": "This sort of defect wasn't checked systematically, but donors' levels deeper than 0.1 eV were 0.4 eV from measured ones on average, and anion vacancies' 0.2 eV."}, "notes": ["Charges from +2 to −2 were calculated, in a supercell of 54 atoms whose images lie 14.0 Å apart. There, at one mean-value k-point, away from Γ, VASP relaxed 13 defect structures with PBEsol, and then, with r²SCAN+rVV10, the best at each charge that the defect held. A relaxation stops, often at its first step in the second functional, once it is predicted to gain under 4 meV more in the first or 8 meV in the second, and that gain is counted. One that runs out of steps may have up to 50 meV left. The size correction (after Kumagai and Oba) uses a static permittivity of 11.9.", "Only the nearest neighbours are listed, so longer bonds may be left out.", "The remaining notes are on the crystal's structure and ground state.", "The gap in r²SCAN+rVV10 is typically 20 to 30% too narrow, by our tests."], "structure": {"cell": {"a": 6.609}, "sites": [["Ba", "4a", 0, 0, 0], ["Se", "4b", 0.5, 0.5, 0.5]], "relaxed_in": "r²SCAN+rVV10", "starting_structure": "a measured one from the Crystallography Open Database"}, "values": {"host_band_gap_eV": 3.43, "stable_charges": [2, 0, -2], "further_charges_may_be_stable": true, "transition_levels": [{"charges": "+2/0", "above_valence_band_eV": 0.76, "below_conduction_band_eV": 2.67}, {"charges": "0/-2", "above_valence_band_eV": 3.03, "below_conduction_band_eV": 0.4}]}, "ground_state": {"method": "r²SCAN+rVV10", "program": "our DFT code", "energy_above_hull_meV_per_atom": 0, "magnetic_order": "none"}, "notes_on_the_results": {"notes": ["VASP then ran DD-RSH-CAM on six of the defect's structures and on the perfect cell, with the atoms held. Those are the states that were stable in r²SCAN or might become so, and the hybrid hasn't tested any other charge. The valence-band top is the perfect cell's highest level, moved by r²SCAN's step from its k-point to the true top, and the gap of 3.4 eV is DD-RSH-CAM's by our DFT code. DD-RSH-CAM's share of exact exchange falls from 100% at short range to 21% at long range, which is the inverse of the crystal's electronic permittivity, and is half way between at 0.4 Å.", "As the Fermi level rises through the gap, the defect's charge goes from +2 to 0, then −2. (+2/0) lies 0.76 eV above the valence-band top and 2.67 eV below the conduction-band bottom. It takes more than one electron at once, but there the charge +1 lies 0.03 eV higher, so near that a negative U isn't shown. (0/−2) lies 3.03 eV above the valence-band top and 0.40 eV below the conduction-band bottom. It takes more than one electron at once (negative U), and there the charge −1 lies 0.23 eV higher.", "Counting from the valence-band top, the study from r²SCAN+rVV10's energies, in HSE06's gap of 2.8 eV, has (+2/+1) at 0.39 eV; (+1/0) at 0.42 eV; (0/−2) at 2.56 eV. That puts (+2/+1) 2.42 eV, (+1/0) 2.38 eV and (0/−2) 0.25 eV below HSE06's conduction-band bottom.", "At a charge of −2, it has 4 Ba at 2.92 Å and 4 Se at 3.28 to 3.30 Å. At a charge of 0, it has 2 Se at 2.58 to 2.68 Å and 2 Ba at 2.92 Å. At a charge of +2, it has 3 Se at 2.58 Å and 1 Ba at 2.95 Å, and one Ba atom has moved 0.8 Å away from it."]}, "run_times": {"this_property": ["Our DFT code, r²SCAN DFPT permittivity and Born charges with their ground state (2 atoms, 6×6×6 k-mesh, further k-points of its own for the field's response): 9 s on 4 vCPUs (AMD EPYC).", "Our DFT code, RPA@r²SCAN dielectric matrix at one q-point with its ground state (2 atoms, 2×2×2 k-mesh, 648 empty bands, 150 eV screening cutoff): 5 s on 4 vCPUs (AMD EPYC).", "Our DFT code, DD-RSH-CAM single point (2 atoms, 5×5×5 k-mesh): 7 s on 16 vCPUs (AMD EPYC).", "Our DFT code, DD-RSH-CAM's screened stand-in single point with band energies (2 atoms, 5×5×5 k-mesh, bands at 2 k-points): 15 s on 16 vCPUs (AMD EPYC).", "Our DFT code, r²SCAN single point, 2 runs (2 atoms): 5 s (5×5×5 k-mesh) and 5 s (8×8×8 k-mesh) on 4 vCPUs (AMD EPYC).", "Our DFT code, r²SCAN single point with band energies, 4 runs (2 atoms): from 4 s (5×5×5 k-mesh, bands at 11 k-points) to 6 s (5×5×5 k-mesh, bands at 47 k-points) on 4 vCPUs (AMD EPYC), summing to 20 s.", "Our DFT code, HSE06 single point with band energies (2 atoms, 5×5×5 k-mesh, bands at 2 k-points): 10 s on 16 vCPUs (AMD EPYC).", "Our DFT code, r²SCAN DFPT Γ-point phonons, permittivity and Born charges with their ground state (2 atoms, 6×6×6 k-mesh, further k-points of its own for the field's response): 13 s on 4 vCPUs (AMD EPYC).", "pydefect, finite-size charge corrections, 25 runs: 2 to 4 s each on 4 vCPUs (AMD EPYC), summing to 68 s.", "Its runs, timed or not, include those on the perfect crystal, and the semilocal search for the defect's structures."]}}